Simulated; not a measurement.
{"formula": "PbTiF6", "space_group": "R-3m", "property": "band gap", "method": {"name": "HSE06, without phonons or spin–orbit coupling, but for the values that name the coupling", "program": "dft", "known_error": "We have no test on such crystals, and in our tests on other compounds of early transition metals HSE06 was usually wider than the measured gap, mostly an edge of absorption, by 0.4 to 1.0 eV."}, "notes": ["The change that spin–orbit coupling makes to the gap is from HSE06 made self-consistent with it.", "In our tests on five halides of Tl or Pb, HSE06's gap with the coupling was 0.4 to 1.0 eV narrower than the measured one.", "Coordinates of k are in the reciprocal axes of the conventional cell."], "structure": {"cell": {"a": 7.214, "c": 7.045}, "sites": [["Pb", "3a", 0, 0, 0], ["Ti", "3b", 0, 0, 0.5], ["F", "18h", 0.1191, 0.8809, 0.6605]], "relaxed_in": "r²SCAN", "starting_structure": "a guess, made by putting other elements into another crystal's structure, and relaxing or resizing it with learned potentials"}, "values": {"band_gap_eV": 6.01, "gap_type": "indirect", "valence_top_at": "zone-boundary point k = (0, 1, 0.5)", "conduction_bottom_at": "zone-boundary point k = (0.5, 0, 0.5)", "least_direct_gap_eV": 6.11, "least_direct_gap_at": "zone-boundary point k = (0, 1, 0.5)", "band_gap_with_spin_orbit_eV": 5.87, "least_direct_gap_with_spin_orbit_eV": 6.0}, "ground_state": {"method": "r²SCAN", "program": "dft", "energy_above_hull_meV_per_atom": 0, "band_gap_eV": 4.81, "band_gap_with_spin_orbit_eV": 4.72, "magnetic_order": "none"}, "run_times": {"this_property": ["HSE06 single point with band energies, 2 runs (8 atoms, 54 k-points): 11 s (bands at 1 k-point) and 19 s (bands at 5 k-points) on 16 vCPUs (Intel Xeon).", "HSE06+SOC single point with band energies (8 atoms, 54 k-points, bands at 1 k-point): 37 s on 16 vCPUs (Intel Xeon).", "Together these used 18 vCPU-minutes."]}}